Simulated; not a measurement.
{"formula": "PtPb", "space_group": "P6_3/mmc", "property": "cell", "units": {"volume": "Å³ per atom", "a": "Å", "c": "Å"}, "notes": ["A calculated cell leaves out zero-point and thermal expansion, unless its method names them.", "The starting structure is a calculated one from the Materials Project, with 4 atoms in the primitive cell.", "A method without structure_from relaxed the crystal itself. Its time sums all of its runs on this crystal, with any search of magnetic orders. A method with structure_from starts from that ground state, whose runs its time leaves out, and so does one with relaxed_again_from, which then relaxes the crystal by its own method. Runs on elements and free atoms, which many crystals share, are mostly left out too. Machines differ, so like runs' times can differ severalfold. K-points are counted before symmetry."], "calculated": {"learned potentials": [{"method": "MACE-MPA-0 (a learned potential that was trained on PBE), at its own relaxed structure and not DFT's", "program": "UPET 0.3.1; MACE 0.3.16; ASE 3.30", "calculation": "a look by learned potentials", "values": {"volume": 23.05}, "vCPU_hours": 0.3, "longest_run": "The learned potentials MACE-MPA-0, PET-MAD, PET-OMat and PET-OMATPES, relaxation in each (20 atoms): 38 s on 4 vCPUs (AMD EPYC)", "time_is_shared_with": ["PET-MAD", "PET-OMATPES", "PET-OMat"]}, {"method": "PET-MAD (a learned potential that was trained on r²SCAN), at its own relaxed structure and not DFT's", "program": "UPET 0.3.1; MACE 0.3.16; ASE 3.30", "calculation": "a look by learned potentials", "values": {"volume": 22.5}, "vCPU_hours": 0.3, "longest_run": "The learned potentials MACE-MPA-0, PET-MAD, PET-OMat and PET-OMATPES, relaxation in each (20 atoms): 38 s on 4 vCPUs (AMD EPYC)", "time_is_shared_with": ["PET-OMATPES", "PET-OMat", "MACE-MPA-0"]}, {"method": "PET-OMat (a learned potential that was trained on PBE), at its own relaxed structure and not DFT's", "program": "UPET 0.3.1; MACE 0.3.16; ASE 3.30", "calculation": "a look by learned potentials", "values": {"volume": 23.25}, "vCPU_hours": 0.3, "longest_run": "The learned potentials MACE-MPA-0, PET-MAD, PET-OMat and PET-OMATPES, relaxation in each (20 atoms): 38 s on 4 vCPUs (AMD EPYC)", "time_is_shared_with": ["PET-MAD", "PET-OMATPES", "MACE-MPA-0"]}, {"method": "PET-OMATPES (a learned potential that was trained on r²SCAN), at its own relaxed structure and not DFT's", "program": "UPET 0.3.1; MACE 0.3.16; ASE 3.30", "calculation": "a look by learned potentials", "values": {"volume": 22.39}, "vCPU_hours": 0.3, "longest_run": "The learned potentials MACE-MPA-0, PET-MAD, PET-OMat and PET-OMATPES, relaxation in each (20 atoms): 38 s on 4 vCPUs (AMD EPYC)", "time_is_shared_with": ["PET-MAD", "PET-OMat", "MACE-MPA-0"]}], "the local density approximation": [{"method": "LDA", "program": "our DFT code", "values": {"volume": 21.35, "a": 4.257, "c": 5.44}, "vCPU_hours": 0.051, "longest_run": "Our DFT code, LDA relaxation (4 atoms, 3,072 k-points, 5 steps): 14 s on 4 vCPUs (AMD EPYC)"}], "GGAs": [{"method": "AM05", "program": "VASP 6.6.1", "values": {"volume": 21.89, "a": 4.3, "c": 5.467}}, {"method": "BLYP", "program": "our DFT code", "values": {"volume": 25.14, "a": 4.522, "c": 5.679}, "vCPU_hours": 0.092, "longest_run": "Our DFT code, BLYP relaxation (4 atoms, 2,700 k-points, 4 steps): 13 s on 4 vCPUs (AMD EPYC)"}, {"method": "PBE", "program": "VASP 6.6.1", "values": {"volume": 23.16, "a": 4.389, "c": 5.554}}, {"method": "PBE", "program": "our DFT code", "values": {"volume": 23.12, "a": 4.383, "c": 5.557}, "vCPU_hours": 0.046, "longest_run": "Our DFT code, PBE relaxation (4 atoms, 2,700 k-points, 4 steps): 11 s on 4 vCPUs (AMD EPYC)"}, {"method": "PBEsol", "program": "our DFT code", "values": {"volume": 21.89, "a": 4.298, "c": 5.475}, "vCPU_hours": 0.049, "longest_run": "Our DFT code, PBEsol relaxation (4 atoms, 3,072 k-points, 5 steps): 15 s on 4 vCPUs (AMD EPYC)"}, {"method": "PBEsol", "program": "VASP 6.6.1", "values": {"volume": 21.93, "a": 4.301, "c": 5.475}}, {"method": "revPBE", "program": "our DFT code", "values": {"volume": 23.6, "a": 4.419, "c": 5.583}, "vCPU_hours": 0.048, "longest_run": "Our DFT code, revPBE relaxation (4 atoms, 2,700 k-points, 4 steps): 11 s on 4 vCPUs (AMD EPYC)"}, {"method": "RPBE", "program": "our DFT code", "values": {"volume": 23.81, "a": 4.434, "c": 5.594}, "vCPU_hours": 0.048, "longest_run": "Our DFT code, RPBE relaxation (4 atoms, 2,700 k-points, 4 steps): 11 s on 4 vCPUs (AMD EPYC)"}], "GGAs with dispersion forces": [{"method": "BEEF-vdW", "program": "VASP 6.6.1", "values": {"volume": 24.03, "a": 4.446, "c": 5.616}}, {"method": "optB86b-vdW", "program": "VASP 6.6.1", "values": {"volume": 22.53, "a": 4.34, "c": 5.526}}, {"method": "optB88-vdW", "program": "VASP 6.6.1", "values": {"volume": 23.2, "a": 4.387, "c": 5.567}}, {"method": "PBE+D3", "program": "our DFT code", "values": {"volume": 22.18, "a": 4.313, "c": 5.508}, "vCPU_hours": 0.05, "longest_run": "Our DFT code, PBE+D3 relaxation (4 atoms, 3,072 k-points, 5 steps): 13 s on 4 vCPUs (AMD EPYC)"}, {"method": "rev-vdW-DF2", "program": "VASP 6.6.1", "values": {"volume": 22.66, "a": 4.349, "c": 5.532}}, {"method": "revPBE+D3", "program": "our DFT code", "values": {"volume": 21.83, "a": 4.284, "c": 5.494}, "vCPU_hours": 0.051, "longest_run": "Our DFT code, revPBE+D3 relaxation (4 atoms, 3,072 k-points, 5 steps): 15 s on 4 vCPUs (AMD EPYC)"}, {"method": "rVV10", "program": "VASP 6.6.1", "values": {"volume": 24.02, "a": 4.44, "c": 5.627}}, {"method": "vdW-DF-cx", "program": "VASP 6.6.1", "values": {"volume": 22.1, "a": 4.311, "c": 5.494}}, {"method": "vdW-DF2", "program": "VASP 6.6.1", "values": {"volume": 26.52, "a": 4.603, "c": 5.781}}, {"method": "vdW-DF3-opt2", "program": "VASP 6.6.1", "values": {"volume": 22.56, "a": 4.342, "c": 5.527}}], "meta-GGAs": [{"method": "LAK", "program": "VASP 6.6.1", "values": {"volume": 24.64, "a": 4.494, "c": 5.637}}, {"method": "MS2", "program": "VASP 6.6.1", "values": {"volume": 21.66, "a": 4.281, "c": 5.459}}, {"method": "OFR2", "program": "VASP 6.6.1", "values": {"volume": 21.99, "a": 4.303, "c": 5.485}}, {"method": "revTPSS", "program": "VASP 6.6.1", "values": {"volume": 21.92, "a": 4.3, "c": 5.475}}, {"method": "r²SCAN", "program": "our DFT code", "values": {"volume": 22.32, "a": 4.32, "c": 5.522}, "vCPU_hours": 0.058, "longest_run": "Our DFT code, r²SCAN single point with band energies (4 atoms, 567 k-points, bands at 201 k-points): 12 s on 4 vCPUs (Intel Xeon Platinum 8259CL)"}, {"method": "r²SCAN", "program": "VASP 6.6.1", "values": {"volume": 22.34, "a": 4.324, "c": 5.519}}, {"method": "r²SCAN", "program": "ABINIT 10.8.3", "values": {"volume": 22.44, "a": 4.328, "c": 5.531}}, {"method": "r²SCAN+D3", "program": "our DFT code", "values": {"volume": 21.93, "a": 4.293, "c": 5.496}, "vCPU_hours": 0.069, "longest_run": "Our DFT code, r²SCAN+D3 relaxation (4 atoms, 567 k-points, 5 steps): 10 s on 4 vCPUs (AMD EPYC)"}, {"method": "r²SCAN+D4", "program": "our DFT code", "values": {"volume": 22.08, "a": 4.305, "c": 5.505}, "vCPU_hours": 0.091, "longest_run": "Our DFT code, r²SCAN+D4 relaxation (4 atoms, 567 k-points, 5 steps): 11 s on 4 vCPUs (AMD EPYC)"}, {"method": "r²SCAN+rVV10", "program": "our DFT code", "values": {"volume": 21.94, "a": 4.294, "c": 5.496}, "vCPU_hours": 0.11, "longest_run": "Our DFT code, r²SCAN+rVV10 relaxation (4 atoms, 3,072 k-points, 5 steps): 13 s on 16 vCPUs (AMD EPYC)"}, {"method": "r²SCAN-L", "program": "VASP 6.6.1", "values": {"volume": 23.09, "a": 4.378, "c": 5.562}}, {"method": "SCAN", "program": "VASP 6.6.1", "values": {"volume": 21.88, "a": 4.304, "c": 5.455}}], "hybrid functionals": [{"method": "B3LYP", "program": "our DFT code", "values": {"volume": 23.8, "a": 4.423, "c": 5.618}, "vCPU_hours": 1.3, "longest_run": "Our DFT code, B3LYP relaxation (4 atoms, 294 k-points, 5 steps): 2.0 min on 16 vCPUs (Intel Xeon)"}, {"method": "HSE06", "program": "our DFT code", "values": {"volume": 22.04, "a": 4.303, "c": 5.499}, "vCPU_hours": 1.9, "longest_run": "Our DFT code, HSE06 relaxation (4 atoms, 294 k-points, 6 steps): 2.7 min on 16 vCPUs (Intel Xeon)"}, {"method": "HSE06", "program": "VASP 6.6.1", "values": {"volume": 22.1, "a": 4.277, "c": 5.581}}, {"method": "HSE06+D3", "program": "our DFT code", "values": {"volume": 20.92, "a": 4.212, "c": 5.446}, "vCPU_hours": 1.1, "longest_run": "Our DFT code, HSE06+D3 relaxation (4 atoms, 294 k-points, 5 steps): 1.7 min on 16 vCPUs (Intel Xeon)"}, {"method": "HSEsol", "program": "our DFT code", "values": {"volume": 21.36, "a": 4.252, "c": 5.456}, "vCPU_hours": 1.1, "longest_run": "Our DFT code, HSEsol relaxation (4 atoms, 294 k-points, 5 steps): 1.7 min on 16 vCPUs (Intel Xeon)"}, {"method": "PBE0", "program": "our DFT code", "values": {"volume": 22.07, "a": 4.307, "c": 5.495}, "vCPU_hours": 1.5, "longest_run": "Our DFT code, PBE0 relaxation (4 atoms, 294 k-points, 5 steps): 2.0 min on 16 vCPUs (Intel Xeon)"}, {"method": "r²SCAN0", "program": "our DFT code", "values": {"volume": 21.63, "a": 4.27, "c": 5.479}, "vCPU_hours": 2.1, "longest_run": "Our DFT code, r²SCAN0 relaxation (4 atoms, 294 k-points, 5 steps): 4.2 min on 16 vCPUs (Intel Xeon)"}, {"method": "r²SCANh", "program": "our DFT code", "values": {"volume": 22.05, "a": 4.306, "c": 5.493}, "vCPU_hours": 1.3, "longest_run": "Our DFT code, r²SCANh relaxation (4 atoms, 294 k-points, 5 steps): 2.3 min on 16 vCPUs (Intel Xeon)"}]}}